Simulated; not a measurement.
{"formula": "AlSiO3", "space_group": "P-31m", "property": "point defect", "of": {"defect": "Cl on O's site"}, "method": {"name": "r²SCAN supercell at one k-point, searched from several starting structures in PBEsol, relaxed in VASP, given its energies by single points in our DFT code, corrected for its size, and set against HSE06's band edges", "program": "VASP 6.6.1 for the supercells' structures, with our DFT code for their energies, our DFT code for the band edges and the permittivity, and pydefect 0.10.1 for the correction", "known_error": "Twenty donors' levels were 0.15 eV from measured ones on average, but the seven deeper than 0.1 eV were 0.4 off and the worst 1.4; formation energies were 0.5 eV off for Schottky and Frenkel pairs, nearly all in halides, and a like calculation of neutral oxygen vacancies was 0.8 eV off. All those tests but the oxygen vacancies' had VASP's energies for the supercells, and not our DFT code's. The cells weren't relaxed again in our DFT code, which would usually change the energies only slightly. A capture's relaxation and emission peak are more sensitive to that."}, "notes": ["Charges from +1 to −1 were calculated, in a supercell of 80 atoms whose images lie 9.9 Å apart. There, at one mean-value k-point, away from Γ, VASP relaxed twelve defect structures with PBEsol, and then, with r²SCAN, the best at each charge that the defect held. A relaxation stops, often at its first step in the second functional, once it is predicted to gain under 4 meV more in the first or 8 meV in the second, and that gain is counted. One that runs out of steps may have up to 50 meV left. The size correction (after Kumagai and Oba) uses a static permittivity of 6.7 to 6.8 by axis.", "The remaining notes are on the crystal's structure and ground state.", "The gap in r²SCAN is typically 20 to 30% too narrow, by our tests."], "caution": "Some of these results are doubtful; see the notes after them.", "structure": {"cell": {"a": 4.712, "c": 5.587}, "sites": [["Al", "2c", "1/3", "2/3", 0], ["Si", "2e", 0, 0, 0.292], ["O", "6k", 0.33, 0, 0.1871]], "relaxed_in": "r²SCAN", "starting_structure": "a calculated one from the Alexandria database"}, "values": {"host_band_gap_eV": 6.81, "stable_charges": [1, 0, -1], "transition_levels": [{"charges": "+1/0", "above_valence_band_eV": 4.47, "below_conduction_band_eV": 2.35}, {"charges": "0/-1", "above_valence_band_eV": 5.01, "below_conduction_band_eV": 1.8}], "formation_energy_with_fermi_level_at_valence_band_top_eV": {"+1": -0.95, "0": 3.52, "-1": 8.53}, "formation_energy_with_fermi_level_in_mid_gap_eV": 2.46, "growth_for_these_energies": {"favours_the_defect": "most", "chemical_potentials_from_elements_at_0_K_eV": {"Cl": -1.88, "O": -4.53}, "in_equilibrium_with": ["the phases into which the crystal would decompose, in its place", "elemental Si", "solid SiO₂ from the Materials Project", "solid Al₂SiO₅ from the Materials Project", "solid AlCl₃ from the Materials Project"]}, "unpaired_electrons": {"+1": 0, "0": 1, "-1": 0}, "capture_of_a_carrier": {"charge_before": 0, "captures": "hole", "zero_phonon_line_eV": 4.47, "relaxation_energy_eV": 1.88, "mean_phonon_energy_meV": 60, "huang_rhys_factor": 31.3, "classical_barrier_to_nonradiative_capture_eV": 0.89, "emission_peak_if_radiative_eV": 2.59, "emission_width_at_300_K_eV": 0.87}}, "ground_state": {"method": "r²SCAN", "program": "our DFT code", "energy_above_hull_meV_per_atom": 82, "magnetic_order": "none"}, "notes_on_the_results": {"notes": ["Aligned by the mean electrostatic potential, HSE06's valence-band top lies 0.67 eV below r²SCAN's, and its conduction-band bottom 0.25 eV above r²SCAN's, whose gap is 5.90 eV with the supercell's settings. Unless it is said below, a deep level stays put while those edges move, so its depth changes by that edge's shift.", "The formation energies and levels are from single points in our DFT code with r²SCAN, at the same k-point, on the structures that VASP relaxed: the perfect cell's and the defect's at charges of +1, 0 and −1. The elements' energies are our DFT code's too, as the chemical potentials are. The structures, the spins, the orbitals that decide which states count and the relaxation that follows a capture are VASP's. So are r²SCAN's own gap and band edges above, and the energy by which the perfect crystal traps a carrier, which therefore compares only roughly with the energies here.", "At a charge of +1, it has 1 Si at 2.14 Å and 2 Al at 2.44 Å, where O had 1 Si at 1.66 Å and 2 Al at 1.89 Å, and lies 0.6 Å off the site. At a charge of 0, with one unpaired electron and 49% of the atoms' spin on one Si, it has 2 Al at 2.29 Å, 2 O at 2.72 Å and 1 Si at 2.76 Å, where O had 1 Si at 1.66 Å, 2 Al at 1.89 Å and 2 O at 2.73 Å, and lies 0.6 Å off the site, and one Si atom has moved 1.1 Å away from the defect's site. At a charge of −1, it has 2 Al at 2.27 Å and 2 O at 2.73 Å, where O had 1 Si at 1.66 Å, 2 Al at 1.89 Å and 2 O at 2.73 Å (of which 1 Si is now 3.09 Å away), and lies 0.5 Å off the site, and one Si atom has moved 1.4 Å away from the defect's site.", "These energies put the crystal 82 meV per atom above its competing phases of other formulas, so it is taken as level with them, which narrows the chemical potentials' range or fixes them.", "At a charge of 0 the defect can capture a hole from the valence-band top, which frees 4.47 eV. The atoms then move, by 3.7 amu^½ Å in mass-weighted distance, and give 1.88 eV to phonons, so the emission peaks at 2.59 eV. Of that relaxation, 0.30 eV is the correction for the cell's size, mostly for the ions' polarisation beyond it. The motion and its forces are only those within the cell. By the forces that set off that motion, the phonons' mean energy is 60 meV, and so the Huang–Rhys factor is 31. That makes the band 0.79 eV wide at half its height in the cold, and 0.87 eV at 300 K. The two states' parabolas cross 0.89 eV up, which is the classical barrier to capture without light. Any error in HSE06's gap passes into these energies. Stiff modes rule the phonons' mean energy, so the Huang–Rhys factor is a lower bound. The hole is taken from its band's edge, though by this method it first traps itself in this crystal, by 0.67 eV, which would lower the zero-phonon line by as much. In our tests in GaN, this method's emission peaks were 0.15 to 0.9 eV too low.", "Cl₂ and O₂ are taken as no richer than at 1000 K and 1 bar, and all else is at 0 K. With the Fermi level less than 0.95 eV above the valence-band top its energy is below zero, so it would form until it had pushed the Fermi level back. No growth is in equilibrium with so unstable a crystal. Its own atoms' chemical potentials are on average 0.08 eV higher than those that are used, and one element's may be many times that, which would shift the formation energies, but not the levels. The supercell's shape and volume were held, and the strain around this Cl reaches its images, so the formation energies may be too high or too low.", "Only the nearest neighbours are listed, so longer bonds may be left out. HSE06 often makes so wide a gap too narrow, by a few tenths of an eV or, in the widest, by over 2 eV, so levels may lie further from one edge or both than is given, and one just inside the true gap may be missed. The edges' error also passes into the formation energies of charged states, and of those with a shallow or localised carrier."]}, "run_times": {"this_property": ["Our DFT code, r²SCAN single point (10 atoms, 100 k-points): 5 s on 4 vCPUs (AMD EPYC).", "Our DFT code, HSE06 single point with band energies (10 atoms, 4×4×4 k-mesh, bands at 5 k-points): 12 s on 16 vCPUs (AMD EPYC).", "Our DFT code, r²SCAN single point with band energies (10 atoms, 6×6×6 k-mesh, bands at 4 k-points): 6 s on 4 vCPUs (AMD EPYC).", "Our DFT code, r²SCAN DFPT Γ-point phonons, permittivity and Born charges with their ground state (10 atoms, 100 k-points, further k-points of its own for the field's response): 13 s on 16 vCPUs (AMD EPYC).", "pydefect, finite-size charge corrections, 13 runs: 3 to 4 s each on 4 vCPUs (AMD EPYC), summing to 43 s.", "Our DFT code, r²SCAN single point, 4 runs (80 atoms, 1 k-point): from 8 s to 19 s (spin-polarised) on 4 vCPUs (Intel Xeon), summing to 51 s.", "Its runs, timed or not, include those on the perfect crystal, and any on an element, but not those behind its hull of competing phases."]}}